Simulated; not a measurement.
{"material": "amorphous SiO₂/largely crystalline HfO₂ with an oxide layer of 75% Na and 25% Ga", "family": "dipole layers between amorphous silica and largely crystalline hafnia", "design": {"dopant": "Ga", "codopant": "Na", "share": 75}, "added_cations_1e14_per_cm2": {"Ga": 1.81, "Na": 5.44}, "method": "Learned potentials made this structure. NEP89 quenched the two films, and PET-MAD relaxed them, and then, with every mass set to 25 u, melted the middle of the stack at 5000 K, held it at 3200 K for 4.5 ps, cooled it to 1400 K in 9 ps and then to 100 K, and relaxed it. r²SCAN at 500 eV (PAW, Γ point, dipole correction) then relaxed it for up to 12 steps, towards 0.12 eV/Å. Atoms tagged 0 stayed where the potentials put them, and those tagged 2 moved as one body. The undoped stacks' and crystalline oxides' values were calculated beforehand in the DFT code, with the same PAW files. A threshold shift is the vacuum step of a blank, which is the same stack with a layer of HfO₂, less this stack's.", "check_against_measurements": "This method missed its check: for six elements, differences between mean shifts were 0.32 V off, where 0.25 was allowed and predicting no change gives 0.44. That supports a large change's direction, and not its size. The other quantities are unchecked. No measured shift was compared for Ga. No measured shift was compared for Na.", "limits": "There is no silicon channel, gate metal or fixed charge, and the layer was put at the interface by hand. The potentials have no explicit long-range electrostatics. PET-MAD's energies favour large dipoles more than r²SCAN's do, so it probably exaggerates differences between layers. The slab's free faces can set its gap. The melt's height is fixed by an assumed volume for each oxide, which the added thickness mostly repeats.", "note": "This is one small glass. Its step scatters from glass to glass by 0.6 to 1.2 V, depending on the layer, so only the mean of many is a prediction. A state's shares are as the DFT code divides it among the atoms, and another division would give other shares.", "zero_of_the_shifts": "The blank only adds HfO₂ to HfO₂, which should shift nothing, yet its vacuum step lies 0.26 ± 0.05 V from that of the stack with no layer, for an unknown cause. So the zero of these shifts is unsure by about that much, and those from the blank were mostly more negative than the measured ones.", "threshold_shift_of_all_cells_V": {"mean": -1.174, "standard_error": 0.081, "cells": 125, "mean_from_the_stack_with_no_layer": -0.91}, "r2SCAN": {"vacuum_step_hafnia_less_silica_eV": 0.874, "slab_gap_eV": 3.395, "highest_filled_state_shares": {"O": 0.95, "Si": 0.0, "Hf": 0.05, "Na": 0.0, "Ga": 0.0}, "lowest_empty_state_shares": {"O": 0.65, "Si": 0.31, "Hf": 0.0, "Na": 0.03, "Ga": 0.01}, "threshold_shift_V": -2.292, "largest_force_left_eV_per_angstrom": 0.086, "dopants": {"Ga": {"effective_coordination_number": 3.95, "oxygen_bond_angstrom": 1.838, "share_of_its_oxygens_on_Si": 0.75, "share_of_its_oxygens_on_Hf": 0.25}, "Na": {"effective_coordination_number": 4.07, "oxygen_bond_angstrom": 2.409, "share_of_its_oxygens_on_Si": 0.78, "share_of_its_oxygens_on_Hf": 0.3}}, "Si_O_Si_bridges": 42, "oxygens_on_one_Si": 12, "O_O_bonds": 0}, "structure_from_the_learned_potentials": {"cell_angstrom": [10.5, 10.5, 28.0], "elements": "O O O O O O Si O O O O O Si Si O O Si O O Si O O Si Si O O O Si O Si Si O O O O O Si O O O Si O O Si Si Si O Si Si Si Si Si O O Si Si O O O O O Si O O Si O O O O O O O Hf O Hf Hf O Hf Hf Hf O Hf O O O O O O O Hf Hf O Hf Hf O O O O Hf O O O Hf O O O O Hf O O O O O Hf O O O Hf Hf Hf O Hf O O O Hf Hf O O O O O O O O O O Hf Hf O O O Hf O Na Ga O O Ga O O Na Na Na O Na O Na", "tags": "11011101000011110100001111110101011001101010001011111001111110011000000121112121222212212121211121221121211211122111211112222122112212222121112211111111111111", "positions_angstrom": [[9.127, 2.932, 11.452], [1.786, 2.107, 11.546], [5.738, 10.232, 6.142], [2.856, 10.405, 12.648], [1.314, 4.092, 15.75], [4.544, 1.272, 10.416], [6.43, 6.566, 7.371], [0.734, 4.541, 10.241], [1.25, 0.537, 7.256], [0.655, 1.933, 5.135], [3.642, 8.702, 6.581], [6.142, 5.999, 8.892], [4.336, 1.88, 14.486], [3.825, 7.035, 10.488], [10.078, 1.232, 8.954], [5.434, 10.07, 12.378], [0.728, 7.141, 7.772], [2.399, 2.143, 9.0], [9.621, 7.134, 5.225], [8.644, 1.46, 8.11], [10.139, 5.967, 7.529], [3.02, 0.403, 5.463], [4.35, 4.558, 15.316], [10.086, 9.584, 13.043], [3.843, 8.353, 13.911], [0.675, 8.54, 13.657], [6.823, 4.169, 10.764], [1.974, 3.645, 14.391], [0.461, 9.756, 5.03], [4.017, 9.258, 12.62], [0.999, 1.764, 8.292], [5.008, 6.04, 11.066], [2.16, 6.698, 7.119], [0.75, 7.26, 9.393], [6.915, 1.596, 11.413], [4.944, 6.432, 6.656], [1.363, 0.512, 5.639], [7.831, 2.446, 9.093], [9.078, 8.74, 11.974], [7.773, 0.113, 7.884], [3.378, 0.892, 9.376], [8.379, 9.39, 5.713], [7.671, 6.68, 11.03], [7.14, 9.61, 6.77], [4.124, 10.233, 6.52], [3.674, 7.267, 7.291], [4.739, 2.019, 12.882], [10.28, 2.947, 6.12], [0.886, 6.094, 10.579], [8.801, 7.136, 12.164], [1.803, 0.51, 11.594], [7.737, 2.805, 10.695], [0.777, 3.809, 13.298], [0.056, 8.493, 7.176], [9.87, 8.713, 5.723], [5.443, 1.078, 11.78], [9.371, 10.431, 14.159], [10.268, 6.453, 11.699], [5.249, 5.846, 15.507], [8.454, 6.789, 13.66], [10.325, 1.774, 17.23], [9.252, 5.818, 6.173], [8.962, 2.128, 6.658], [3.913, 8.435, 11.229], [6.504, 5.724, 10.451], [9.746, 4.379, 5.529], [3.961, 7.389, 8.887], [6.796, 8.162, 7.434], [7.65, 5.815, 6.578], [4.055, 0.388, 8.014], [0.745, 3.134, 7.436], [2.277, 10.416, 10.103], [5.128, 6.733, 21.44], [8.612, 4.254, 19.282], [5.317, 0.633, 17.298], [8.569, 5.707, 17.86], [5.127, 2.849, 22.913], [6.812, 8.476, 18.783], [3.377, 4.145, 22.543], [1.516, 0.449, 17.414], [1.628, 2.85, 22.916], [6.878, 9.396, 22.541], [10.378, 0.366, 21.155], [6.877, 2.895, 20.959], [2.194, 9.81, 15.99], [5.13, 8.101, 22.911], [5.127, 0.041, 22.965], [4.864, 9.47, 18.437], [3.375, 2.894, 20.958], [1.475, 5.683, 17.09], [3.377, 9.396, 22.541], [7.01, 9.839, 17.196], [6.875, 4.145, 22.543], [10.426, 3.163, 18.802], [5.213, 1.709, 19.214], [2.698, 2.165, 14.502], [3.377, 0.367, 21.151], [8.661, 1.752, 19.321], [8.625, 6.731, 21.441], [10.381, 8.146, 20.955], [6.932, 7.1, 17.349], [8.581, 9.529, 19.181], [10.378, 9.393, 22.542], [1.737, 9.513, 18.811], [3.378, 5.618, 21.154], [10.134, 4.585, 17.359], [5.042, 4.264, 19.025], [1.627, 6.731, 21.439], [10.21, 9.766, 17.281], [1.575, 1.756, 19.279], [5.143, 3.166, 15.081], [8.628, 8.1, 22.912], [8.627, 0.042, 22.97], [6.859, 3.159, 18.854], [3.378, 6.828, 17.495], [3.698, 4.384, 16.834], [10.378, 2.893, 20.961], [8.633, 0.481, 17.766], [10.374, 8.352, 18.82], [3.37, 3.032, 18.763], [1.701, 6.771, 15.45], [5.128, 1.482, 21.44], [3.378, 8.145, 20.956], [1.627, 5.291, 22.966], [5.127, 5.291, 22.968], [5.219, 5.798, 17.631], [1.627, 1.481, 21.443], [8.629, 2.851, 22.916], [5.191, 7.068, 19.33], [1.752, 4.236, 18.704], [8.624, 5.291, 22.969], [6.876, 5.617, 21.153], [10.189, 7.038, 17.289], [6.881, 8.146, 20.955], [1.627, 8.1, 22.91], [6.88, 0.369, 21.153], [1.628, 0.041, 22.968], [3.293, 8.191, 18.889], [10.376, 4.145, 22.545], [3.359, 1.515, 17.392], [1.512, 7.011, 19.287], [8.617, 7.042, 19.36], [8.629, 1.483, 21.444], [10.375, 5.618, 21.155], [9.518, 8.458, 15.521], [0.387, 3.309, 11.56], [7.006, 1.833, 17.296], [6.935, 4.583, 17.383], [2.171, 8.411, 14.831], [2.476, 6.259, 10.97], [0.314, 10.482, 11.843], [9.837, 2.028, 14.816], [6.294, 7.467, 14.521], [0.152, 5.999, 14.025], [4.878, 0.613, 15.29], [10.098, 9.433, 9.903], [3.27, 4.625, 14.053], [3.671, 3.937, 11.751]]}, "structure_after_r2SCAN": {"cell_angstrom": [10.5, 10.5, 28.0], "elements": "O O O O O O Si O O O O O Si Si O O Si O O Si O O Si Si O O O Si O Si Si O O O O O Si O O O Si O O Si Si Si O Si Si Si Si Si O O Si Si O O O O O Si O O Si O O O O O O O Hf O Hf Hf O Hf Hf Hf O Hf O O O O O O O Hf Hf O Hf Hf O O O O Hf O O O Hf O O O O Hf O O O O O Hf O O O Hf Hf Hf O Hf O O O Hf Hf O O O O O O O O O O Hf Hf O O O Hf O Na Ga O O Ga O O Na Na Na O Na O Na", "tags": "11011101000011110100001111110101011001101010001011111001111110011000000121112121222212212121211121221121211211122111211112222122112212222121112211111111111111", "positions_angstrom": [[9.1, 2.985, 11.368], [1.75, 2.243, 11.454], [5.738, 10.232, 6.142], [2.785, 10.545, 12.586], [1.057, 4.348, 15.686], [4.529, 1.298, 10.401], [6.43, 6.566, 7.371], [0.688, 4.677, 10.227], [1.25, 0.537, 7.256], [0.655, 1.933, 5.135], [3.642, 8.702, 6.581], [6.142, 5.999, 8.892], [4.189, 2.151, 14.435], [3.807, 7.126, 10.512], [10.075, 1.241, 8.939], [5.36, 10.199, 12.443], [0.728, 7.141, 7.772], [2.424, 2.176, 8.929], [9.621, 7.134, 5.225], [8.644, 1.46, 8.11], [10.139, 5.967, 7.529], [3.02, 0.403, 5.463], [4.138, 4.844, 15.265], [9.97, 9.782, 12.945], [3.696, 8.534, 13.943], [0.576, 8.771, 13.559], [6.8, 4.223, 10.741], [1.783, 3.881, 14.369], [0.461, 9.756, 5.03], [3.938, 9.389, 12.635], [0.999, 1.764, 8.292], [4.978, 6.105, 11.061], [2.16, 6.698, 7.119], [0.738, 7.331, 9.376], [6.86, 1.681, 11.429], [4.944, 6.432, 6.656], [1.363, 0.512, 5.639], [7.799, 2.443, 9.071], [9.004, 8.893, 11.862], [7.773, 0.113, 7.884], [3.374, 0.926, 9.364], [8.379, 9.39, 5.713], [7.629, 6.76, 11.016], [7.14, 9.61, 6.77], [4.124, 10.233, 6.52], [3.674, 7.267, 7.291], [4.642, 2.187, 12.83], [10.28, 2.947, 6.12], [0.849, 6.214, 10.609], [8.735, 7.3, 12.14], [1.732, 0.648, 11.543], [7.69, 2.849, 10.667], [0.63, 3.974, 13.225], [0.056, 8.493, 7.176], [9.87, 8.713, 5.723], [5.382, 1.186, 11.805], [9.219, 10.641, 14.025], [10.213, 6.607, 11.692], [5.009, 6.146, 15.47], [8.38, 7.015, 13.646], [10.032, 2.039, 17.19], [9.252, 5.818, 6.173], [8.962, 2.128, 6.658], [3.916, 8.537, 11.237], [6.477, 5.779, 10.462], [9.746, 4.379, 5.529], [3.961, 7.389, 8.887], [6.796, 8.162, 7.434], [7.65, 5.815, 6.578], [4.055, 0.388, 8.014], [0.745, 3.134, 7.436], [2.212, 10.497, 10.066], [4.817, 7.037, 21.411], [8.322, 4.553, 19.252], [5.02, 0.9, 17.308], [8.28, 5.978, 17.833], [4.816, 3.153, 22.884], [6.525, 8.743, 18.756], [3.066, 4.449, 22.514], [1.229, 0.713, 17.388], [1.317, 3.153, 22.886], [6.568, 9.7, 22.512], [10.067, 0.67, 21.126], [6.566, 3.199, 20.93], [1.929, 10.041, 15.975], [4.819, 8.405, 22.882], [4.816, 0.345, 22.936], [4.558, 9.74, 18.415], [3.065, 3.198, 20.929], [1.165, 5.969, 17.082], [3.067, 9.699, 22.512], [6.715, 10.106, 17.179], [6.564, 4.449, 22.514], [10.129, 3.433, 18.763], [4.903, 1.996, 19.183], [2.555, 2.426, 14.422], [3.067, 0.671, 21.122], [8.369, 2.056, 19.285], [8.315, 7.035, 21.412], [10.07, 8.449, 20.925], [6.643, 7.384, 17.295], [8.28, 9.824, 19.168], [10.067, 9.697, 22.513], [1.453, 9.791, 18.783], [3.068, 5.922, 21.125], [9.836, 4.842, 17.307], [4.738, 4.55, 18.998], [1.316, 7.035, 21.41], [9.917, 10.039, 17.27], [1.27, 2.04, 19.235], [4.969, 3.483, 14.952], [8.317, 8.404, 22.883], [8.316, 0.346, 22.941], [6.564, 3.446, 18.831], [3.076, 7.07, 17.48], [3.48, 4.613, 16.76], [10.068, 3.197, 20.932], [8.331, 0.752, 17.759], [10.079, 8.636, 18.804], [3.081, 3.298, 18.738], [1.428, 7.037, 15.434], [4.818, 1.786, 21.411], [3.068, 8.448, 20.927], [1.316, 5.595, 22.937], [4.816, 5.595, 22.938], [4.926, 6.069, 17.606], [1.317, 1.785, 21.413], [8.318, 3.154, 22.886], [4.9, 7.351, 19.289], [1.472, 4.512, 18.633], [8.313, 5.595, 22.94], [6.565, 5.921, 21.124], [9.911, 7.308, 17.272], [6.57, 8.45, 20.926], [1.316, 8.403, 22.881], [6.569, 0.673, 21.124], [1.318, 0.344, 22.939], [2.999, 8.458, 18.866], [10.066, 4.449, 22.516], [3.066, 1.78, 17.359], [1.208, 7.293, 19.251], [8.302, 7.34, 19.316], [8.319, 1.786, 21.415], [10.064, 5.921, 21.126], [9.52, 8.724, 15.473], [0.333, 3.414, 11.515], [6.699, 2.105, 17.289], [6.645, 4.856, 17.357], [2.009, 8.64, 14.818], [2.436, 6.392, 11.001], [0.224, 10.667, 11.751], [9.582, 2.265, 14.812], [6.31, 7.784, 14.829], [-0.023, 6.114, 14.037], [4.682, 0.897, 15.276], [10.154, 9.457, 9.876], [3.04, 4.905, 14.016], [3.595, 4.119, 11.836]]}, "run_times": ["melt and quench of 2 cells with the learned potential PET-MAD, 64 runs (158 atoms): 2,685 to 6,241 s each on 4 vCPUs (AMD EPYC, Intel Xeon).", "r²SCAN relaxation, 125 runs (158 atoms): 138 to 780 s each on 16 vCPUs (AMD EPYC, Intel Xeon).", "HSE06 single point, 4 runs (158 atoms): 514 to 1,085 s each on 16 vCPUs (AMD EPYC, Intel Xeon)."]}